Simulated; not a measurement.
{"formula": "TiO2", "space_group": "P2_1/c", "property": "point defect", "of": {"defect": "Ti vacancy"}, "method": {"name": "r²SCAN supercell at one k-point, searched from several starting structures in PBEsol, corrected for its size, and set against HSE06's band edges", "program": "VASP 6.6.1, with our DFT code for the band edges and the permittivity, and pydefect 0.10.1 for the correction"}, "notes": ["Charges from +2 to −4 were calculated, in a supercell of 96 atoms whose images lie 10.1 Å apart. There, at one mean-value k-point, away from Γ, VASP relaxed 77 defect structures with PBEsol, and then, with r²SCAN, the best at each charge that the defect held. A relaxation stops, often at its first step in the second functional, once it is predicted to gain under 4 meV more in the first or 8 meV in the second, and that gain is counted. One that runs out of steps may have up to 50 meV left. The size correction (after Kumagai and Oba) uses a static permittivity of 21 to 30 by axis.", "At a charge of −2 or above, the vacancy's holes can bond the anions around it in many ways. So further starting structures brought those anions together, or moved one towards the empty site. The most promising new structures, if any, were also relaxed in r²SCAN, and count where it finds them clearly lower. A still lower one isn't ruled out.", "The remaining notes are on the crystal's structure and ground state.", "The gap in r²SCAN is typically 20 to 30% too narrow, by our tests."], "caution": "Some of these results are doubtful; see the notes after them.", "structure": {"cell": {"a": 4.804, "b": 4.866, "c": 5.04, "beta": 99.87}, "sites": [["Ti", "4e", 0.223, 0.0545, 0.2855], ["O", "4e", 0.0537, 0.742, 0.5366], ["O", "4e", 0.4365, 0.1777, 0.6477]], "relaxed_in": "r²SCAN", "starting_structure": "a calculated one from the Materials Project"}, "values": {"host_band_gap_eV": 3.84, "stable_charges": [2, 1, 0, -4], "further_charges_may_be_stable": true, "transition_levels": [{"charges": "+2/+1", "above_valence_band_eV": 0.6, "below_conduction_band_eV": 3.24}, {"charges": "+1/0", "above_valence_band_eV": 0.78, "below_conduction_band_eV": 3.06}, {"charges": "0/-4", "above_valence_band_eV": 1.59, "below_conduction_band_eV": 2.25}], "formation_energy_with_fermi_level_at_valence_band_top_eV": {"+2": 4.19, "+1": 4.8, "0": 5.58, "-1": 7.24, "-2": 9.09, "-4": 11.92}, "formation_energy_with_fermi_level_in_mid_gap_eV": 4.25, "growth_for_these_energies": {"favours_the_defect": "most", "chemical_potentials_from_elements_at_0_K_eV": {"Ti": -7.66}, "in_equilibrium_with": ["O₂ gas at 1000 K and 1 bar"]}, "opposite_growth": {"chemical_potentials_from_elements_at_0_K_eV": {"Ti": -3.85}, "in_equilibrium_with": ["solid Ti₉O₁₇ from the Materials Project"], "adds_to_formation_energy_eV": 3.81}, "unpaired_electrons": {"+2": 0, "+1": 1, "0": 0, "-4": 0}}, "ground_state": {"method": "r²SCAN", "program": "our DFT code", "energy_above_hull_meV_per_atom": 41, "magnetic_order": "none"}, "notes_on_the_results": {"notes": ["Aligned by the mean electrostatic potential, HSE06's valence-band top lies 0.60 eV below r²SCAN's, and its conduction-band bottom 0.56 eV above r²SCAN's, whose gap is 2.68 eV with the supercell's settings. Unless it is said below, a deep level stays put while those edges move, so its depth changes by that edge's shift.", "The level (0/−4) takes more than one electron at once (negative U), and there the charge −1 lies 0.08 eV higher, −2 lies 0.34 eV higher and −3 lies 0.64 eV higher with its hole self-trapped (and its self-interaction taken out).", "At a charge of −4, its 7 nearest O (at first 1.86 to 2.22 Å away) move about 0.15 Å outwards. At a charge of 0, one O atom nearby moves 1.5 Å towards the site, and then has 2 O at 1.45 Å. At a charge of +1, with one unpaired electron and 66% of the atoms' spin on two O, one O atom nearby moves 1.6 Å towards the site, and then has 2 O at 1.33 to 1.41 Å. At a charge of +2, one O atom nearby moves 1.5 Å towards the site, and then has 2 O at 1.43 Å, and 5 atoms have between them formed 3 O–O bonds of 1.43 to 1.47 Å.", "At a charge of −2 it or the atoms near it can rearrange, but the best such structure that was found misses being stable by 0.34 eV where it comes nearest: its 7 nearest O (at first 1.86 to 2.22 Å away) move by up to 0.2 Å outwards and 0.1 Å inwards, and two O have formed a bond of 1.45 Å.", "At a charge of 0 the defect can capture an electron from the conduction-band bottom, which frees 2.17 eV. Its luminescence isn't settled, since with the atoms held the charge of −1 didn't stay on the defect, so these numbers are only for information. The atoms then move, by 3.9 amu^½ Å in mass-weighted distance, and give 1.79 eV to phonons, so the emission peaks at 0.38 eV. Of that relaxation, 0.10 eV is the correction for the cell's size, mostly for the ions' polarisation beyond it. The motion and its forces are only those within the cell. By the forces that set off that motion, the phonons' mean energy is 9 meV, and so the Huang–Rhys factor is 189. That makes the band 0.31 eV wide at half its height in the cold, and 0.72 eV at 300 K. The two states' parabolas cross 0.02 eV up, which is the classical barrier to capture without light. Any error in HSE06's gap passes into these energies. This capture is at the level (0/−1), 1.67 eV above the valence-band top and 2.17 eV below the conduction-band bottom. That isn't among the levels above, since the state at a charge of −1 misses being stable by 0.08 eV where it comes nearest. In that state, with one unpaired electron and 86% of the atoms' spin on two O, one O atom nearby moves 1.2 Å towards the site, and then has 1 O at 1.31 Å.", "With the Fermi level at the valence-band top, the formation energy is 10.98 eV at a charge of −3. By these runs that charge is never stable.", "O₂ is taken as no richer than at 1000 K and 1 bar, and all else is at 0 K. With the Fermi level less than 0.86 eV below the conduction-band bottom its energy is below zero, so it would form until it had pushed the Fermi level back.", "The size correction reaches 1.7 eV, so the energy at a charge of −4 is less sure. The charge +1 is stable by only 0.09 eV, which is within this method's error, so it may not be stable at all. Only the nearest neighbours are listed, so longer bonds may be left out. In such a compound of Ti, HSE06's gap may be too wide as well as too narrow, and the levels' depths err with it. The edges' error also passes into the formation energies of charged states, and of those with a shallow or localised carrier.", "The remaining notes are on the crystal's structure and ground state.", "The crystal lies 41 meV per atom above another structure of this formula, a measured one (COD 7206075) in space group I4_1/amd.", "Another structure of this formula, a measured one (COD 9001681) in space group P4_2/mnm, lies 27 meV per atom below the crystal."], "on_the_method": {"known_error": "This sort of defect wasn't checked systematically, but donors' levels deeper than 0.1 eV were 0.4 eV from measured ones on average, and anion vacancies' 0.6 eV; formation energies were 0.5 eV off for Schottky and Frenkel pairs, nearly all in halides, and a like calculation of neutral oxygen vacancies was 0.8 eV off."}}, "run_times": {"this_property": ["Our DFT code, r²SCAN single point (12 atoms, 90 k-points): 7 s on 4 vCPUs (AMD EPYC).", "Our DFT code, HSE06 single point with band energies (12 atoms, 90 k-points, bands at 5 k-points): 59 s on 16 vCPUs (AMD EPYC).", "Our DFT code, r²SCAN single point with band energies (12 atoms, 160 k-points, bands at 4 k-points): 10 s on 4 vCPUs (AMD EPYC).", "Our DFT code, r²SCAN DFPT Γ-point phonons, permittivity and Born charges with their ground state (12 atoms, 126 k-points, further k-points of its own for the field's response): 22 s on 16 vCPUs (AMD EPYC).", "pydefect, finite-size charge corrections, 79 runs: 2 to 4 s each on 4 vCPUs, summing to 3.2 min.", "Its runs, timed or not, include those on the perfect crystal, and any on an element, but not those behind its hull of competing phases."]}}